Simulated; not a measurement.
{"material": "P-6m2 WN(10-10) on Fm-3m Co₂MnSn(100)", "family": "joints between two conductors", "design": {"substrate": "Co2MnSn", "film": "WN", "fit": 1}, "method": "One abrupt interface between two stoichiometric slabs in vacuum, at 0 K, with the film strained to the substrate. Indices are on the axes of each space group's standard setting. Each crystal was relaxed beforehand in r²SCAN+rVV10 in VASP. The learned potential PET-MAD ranked its faces and endings, and with D3 chose the arrangement, and but for magnetic metals and some other magnets set the film's thinning and inner displacements and each slab's far face, which DFT holds as they are. r²SCAN+rVV10 in our DFT code (PAW, 480 eV, dipole correction) relaxed up to 6 Å on each side of the interface, and the same atoms of each slab alone, for up to three pairs of endings. The values are those of the pair with the highest work of separation less the cost of its two cuts, which is the potential's less what the bare slabs gain in DFT.", "check_against_measurements": {"summary": "The works were compared with published values for 30 pairs. The 6 pairs of solid elements, whose values rest on estimated surface energies, were 0.27 J/m² off (root mean square), but the 24 of a metal on a carbide, nitride or boride, mostly measured as liquid drops and then raised by 28% (the median by which the solid metals' calculated surface energies exceed their liquids' measured surface tensions), were 1.3 J/m² too high on average, and their differences hardly beat predicting none (1.15 against 1.26 J/m²). The work functions of 41 faces, nearly all of elements, were 0.31 eV off, and 0.11 eV too low on average. Works between other compounds, and the distance, are unchecked. About a fifth of the library was added after this comparison: most of its magnets, ordered alloys and semimetals, every crystal of over 24 atoms, and those with Pr, Nd or a noble gas.", "properties": {"work of separation": {"bar": "missed, with an error in a change of 1.18 J/m², against a bar of 0.45 and 1.44 for predicting no change", "least_change_taken_as_resolved": "1.45 J/m²"}, "contact potential": {"bar": "missed, with an error in a change of 0.41 eV, against a bar of 0.30 and 0.82 for predicting no change", "least_change_taken_as_resolved": "0.45 eV"}}}, "warnings": ["r²SCAN often makes a magnetic metal's moments too large, as it may Co₂MnSn's.", "Nothing tests how far the two crystals would react in time, or whether this interface could be grown. Other faces, endings or oxygen contents can give very different values."], "substrate": {"formula": "Co2MnSn", "space_group": "Fm-3m", "lattice_lengths_A": [5.935, 5.935, 5.935], "face": "(100)", "cells_in_the_ending": 1, "outer_planes_before_relaxing": "Co₂, MnSn at 1.5 Å, Co₂ at 3.0 Å", "on_the_relaxed_bare_face": "each element's outermost atom lies at a depth of 0.0 Å for Co, 1.6 Å for Sn and 1.6 Å for Mn", "bare_work_function_eV": 4.31}, "film": {"formula": "WN", "space_group": "P-6m2", "lattice_lengths_A": [2.845, 2.845, 2.888], "face": "(10-10)", "cells_in_the_ending": 1, "outer_planes_before_relaxing": "N, W at 0.8 Å, N at 2.5 Å", "on_the_relaxed_bare_face": "each element's outermost atom lies at a depth of 0.0 Å for N and 0.7 Å for W", "note": "The lattice lengths are the unstrained crystal's, and the bare levels the strained film's.", "bare_work_function_eV": 5.11}, "fit": "2 cells of WN(10-10) on 1 of Co₂MnSn(100), with [1-213] along [011], in 17.6 Å² and 36 atoms; the film is strained by +4.3% and +2.8% in the plane and −2.3% along its normal", "values": {"work_of_separation_J_per_m2": 4.0, "shortest_distance_across_A": 2.06, "contact_potential_eV": 0.8}, "standard_errors": {}, "definitions": {"work_of_separation_J_per_m2": "The energy to part the interface into two relaxed slabs, with the film still strained.", "shortest_distance_across_A": "The shortest distance between an atom of the substrate and one of the film.", "contact_potential_eV": "The film's work function less the substrate's, on the bare faces that join."}, "search": ["the learned potential PET-MAD, with D3's dispersion, relaxed 32 placings of 2 pairs of endings, and has a work of separation of 3.44 J/m² for this one", "Co₂MnSn ends, before relaxing and in one cell of its face, in Co₂, MnSn at 1.5 Å, Co₂ at 3.0 Å", "WN ends, before relaxing and in one cell of its face, in N, W at 0.8 Å, N at 2.5 Å", "the potential has no spin, and was given Ni in place of Co and Cr in place of Mn", "in the search, magnetic Co₂MnSn kept its bulk's structure throughout"], "other_endings": ["in the same DFT with Co₂MnSn ending in MnSn, Co₂ at 1.5 Å, MnSn at 3.0 Å, which ranks 2.59 J/m² behind: contact potential +1.02 eV and work of separation 1.44 J/m², with a bare work function of 4.09 eV for Co₂MnSn and N–Mn nearest across (its joined cell's furthest atom, of Mn, moved 0.22 Å)"], "bonding": "shortest distance across 2.06 Å (N–Co, the film's atom first); contacts within 1.17 times their covalent radii and 0.7 Å of both atoms' shortest: N–Co 22.7 per nm² at 2.06 Å, W–Co 22.7 per nm² at 2.63 Å", "magnetism": ["bulk Co₂MnSn is ferromagnetic, with 1.0 µB on Co and 3.4 µB on Mn and 5.2 µB for each formula unit, which came lowest from 10 collinear starts in VASP's r²SCAN before it was relaxed, by 96 meV for each magnetic atom; longer and non-collinear orders weren't tried, and the real crystal's may differ", "in our DFT code's spheres, which differ from VASP's, its magnetic atoms nearest the interface have 1.4 µB on Co, against 1.9 µB on Co at the bare face; inside the slab they have 1.1 µB on Co and 3.4 µB on Mn", "with spins started as in the bulk, the joined cell has 23.3 µB, and its parts 24.1"], "moments_of_the_structures_atoms_bohr_magnetons": [3.91, -0.05, 1.27, 1.27, 3.37, -0.05, 1.11, 1.11, 3.41, -0.05, 1.21, 1.21, 3.55, -0.05, 1.36, 1.36, 0.0, 0.0, -0.0, -0.0, 0.01, -0.0, 0.02, -0.01, -0.06, 0.04, 0.0, 0.0, 0.0, -0.0, 0.01, -0.0, 0.02, -0.01, -0.06, 0.04], "structure": {"cell_A": [[4.197, 0.0, 0.0], [0.0, 4.197, 0.0], [0.0, 0.0, 35.84]], "symbols": "Mn Sn Co Co Mn Sn Co Co Mn Sn Co Co Mn Sn Co Co W N W N W N W N W N W N W N W N W N W N", "substrate_atoms": 16, "positions_from_the_learned_potential_A": [[0.0, 0.0, 6.81], [2.1, 2.1, 6.81], [2.1, -0.0, 8.29], [-0.0, 2.1, 8.29], [2.1, 2.1, 9.77], [0.0, 0.0, 9.77], [-0.0, 2.1, 11.26], [2.1, -0.0, 11.26], [0.0, 0.0, 12.74], [2.1, 2.1, 12.74], [2.1, -0.0, 14.23], [0.0, 2.1, 14.23], [2.1, 2.1, 15.71], [0.0, 0.0, 15.71], [-0.0, 2.1, 17.19], [2.1, -0.0, 17.19], [2.53, 2.55, 29.03], [2.53, 0.45, 28.41], [1.48, 1.5, 26.78], [1.48, 3.6, 25.94], [2.52, 2.55, 24.34], [2.52, 0.45, 23.55], [1.45, 1.48, 21.93], [1.47, 3.58, 21.19], [2.57, 2.58, 19.52], [2.52, 0.43, 18.94], [0.43, 0.45, 29.03], [0.43, 2.55, 28.41], [3.58, 3.6, 26.78], [3.57, 1.5, 25.94], [0.42, 0.45, 24.34], [0.42, 2.55, 23.55], [3.56, 3.58, 21.93], [3.58, 1.47, 21.2], [0.48, 0.49, 19.54], [0.42, 2.53, 18.94]], "relaxed_positions_A": [[0.0, 0.0, 6.81], [2.1, 2.1, 6.81], [2.1, 0.0, 8.29], [0.0, 2.1, 8.29], [2.1, 2.1, 9.77], [0.0, 0.0, 9.77], [0.0, 2.1, 11.26], [2.1, 0.0, 11.26], [0.0, 0.0, 12.75], [2.1, 2.1, 12.74], [2.11, 0.0, 14.25], [0.0, 2.11, 14.25], [2.1, 2.1, 15.71], [0.01, 0.01, 15.72], [0.01, 2.11, 17.3], [2.11, 0.01, 17.3], [3.19, 3.16, 28.98], [3.2, 1.06, 28.35], [2.15, 2.11, 26.72], [2.14, 4.21, 25.88], [3.19, 3.16, 24.28], [3.19, 1.06, 23.49], [2.13, 2.12, 21.83], [2.12, 4.22, 21.14], [3.18, 3.18, 19.48], [3.16, 1.06, 18.73], [1.1, 1.07, 28.98], [1.1, 3.16, 28.35], [4.25, 4.21, 26.72], [4.24, 2.12, 25.88], [1.09, 1.07, 24.28], [1.09, 3.16, 23.49], [4.23, 4.22, 21.83], [4.22, 2.13, 21.14], [1.08, 1.07, 19.47], [1.06, 3.16, 18.73]], "largest_force_eV_per_A": 0.044}, "run_times": ["structure search with the learned potential PET-MAD and D3 (36 atoms): 137 s on 16 vCPUs (Intel Xeon).", "r²SCAN+rVV10 relaxation of a slab in our DFT code, 5 runs (16 to 36 atoms): 44 to 713 s each on 16 vCPUs (AMD EPYC, Intel Xeon).", "r²SCAN+rVV10 single point of a slab in our DFT code, 5 runs (16 to 36 atoms): 18 to 238 s each on 16 vCPUs (AMD EPYC, Intel Xeon)."]}